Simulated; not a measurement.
{"formula": "C17H15BrO2", "space_group": "P2_1", "property": "relaxed structure and formation energy", "method": {"name": "r²SCAN+rVV10", "program": "dft", "known_error": "On molecular and organic crystals with hydrogen in our tests, none with a Hubbard U, it put 14 formation energies 0.1 eV per atom below their measured enthalpies, and made volumes 5% too small, on average. Its competing phases and elements may have used any of our builds. Put on one zero, their energies agreed within 0.13 meV per atom in nine of ten, but about one magnetic run in fifty ended in another state."}, "notes": ["The hull is built from a list of measured and predicted phases of these elements, in the same method. Most of those were relaxed by a learned potential and then loosely by DFT, which in a few left the potential's cell as it was.", "The formation energy leaves out zero-point energy, which matters with so much hydrogen.", "The cohesive energy is relative to free atoms, and not to free molecules.", "An organic compound can lie far above the hull and still keep, since its bonds change only over high barriers.", "The groups are judged by their atoms' distances, and leave out bonds to metals.", "A label such as C1 counts that element's sites, in the structure's order.", "The formation energy is relative to graphite, H₂ molecules, O₂ molecules and solid Br₂.", "Our list of phases has no other structure of this formula, so none was compared.", "In a crystal of molecules, the gap in r²SCAN+rVV10 was typically 35 to 45% narrower than by G₀W₀ in our tests."], "structure": {"cell": {"a": 3.935, "b": 9.508, "c": 17.862, "beta": 92.12}, "sites": [["C", "2a", 0.0194, 0, 0.1133], ["C", "2a", 0.0364, 0.1081, 0.6548], ["C", "2a", 0.0942, 0.9825, 0.0388], ["C", "2a", 0.1265, 0.8981, 0.1658], ["C", "2a", 0.1285, 0.519, 0.7324], ["C", "2a", 0.1258, 0.0379, 0.5901], ["C", "2a", 0.1259, 0.0541, 0.7252], ["C", "2a", 0.2064, 0.4832, 0.6527], ["C", "2a", 0.2821, 0.8665, 0.0144], ["C", "2a", 0.2868, 0.9135, 0.8749], ["C", "2a", 0.3165, 0.7822, 0.1429], ["C", "2a", 0.3113, 0.9139, 0.5977], ["C", "2a", 0.3098, 0.929, 0.7318], ["C", "2a", 0.3784, 0.8437, 0.9386], ["C", "2a", 0.3925, 0.7676, 0.0687], ["C", "2a", 0.406, 0.8597, 0.6669], ["C", "2a", 0.4192, 0.8622, 0.8045], ["H", "2a", -0.0264, 0.614, 0.737], ["H", "2a", 0.0041, 0.0609, -0.0014], ["H", "2a", 0.0257, 0.9651, 0.3813], ["H", "2a", 0.0512, 0.0784, 0.5353], ["H", "2a", 0.0525, 0.1112, 0.7744], ["H", "2a", 0.1071, 0.7051, 0.3497], ["H", "2a", 0.1211, 0.5915, 0.8695], ["H", "2a", 0.1073, 1.0001, 0.8746], ["H", "2a", 0.3453, 0.5688, 0.6271], ["H", "2a", 0.3637, 0.3888, 0.6512], ["H", "2a", 0.3612, 0.5335, 0.7667], ["H", "2a", 0.4078, 0.7074, 0.1847], ["H", "2a", 0.4497, 0.2554, 0.0691], ["H", "2a", 0.4412, 0.2656, 0.3273], ["H", "2a", 0.4565, 0.1787, 0.9486], ["O", "2a", 0.0597, 0.9014, 0.2391], ["O", "2a", 0.3815, 0.2621, 0.1967], ["Br", "2a", 0.4488, 0.8168, 0.5107]], "relaxed_in": "r²SCAN+rVV10", "before_relaxation": {"source": "a measured one from the Crystallography Open Database", "space_group": "P2_1", "cell": {"a": 4.052, "b": 9.65, "c": 17.912, "beta": 92.4}, "sites": [["C", "2a", 0.0207, 0, 0.1105], ["C", "2a", 0.0418, 0.1117, 0.656], ["C", "2a", 0.0989, 0.9825, 0.0364], ["C", "2a", 0.1238, 0.9006, 0.1633], ["C", "2a", 0.1265, 0.5216, 0.7364], ["C", "2a", 0.1291, 0.0455, 0.5908], ["C", "2a", 0.1332, 0.058, 0.7257], ["C", "2a", 0.1832, 0.4931, 0.6554], ["C", "2a", 0.2857, 0.8685, 0.0136], ["C", "2a", 0.2936, 0.9153, 0.8744], ["C", "2a", 0.3094, 0.7875, 0.1416], ["C", "2a", 0.3124, 0.9234, 0.597], ["C", "2a", 0.317, 0.9352, 0.7309], ["C", "2a", 0.3862, 0.8477, 0.9373], ["C", "2a", 0.3906, 0.7725, 0.0679], ["C", "2a", 0.4078, 0.8685, 0.6657], ["C", "2a", 0.4277, 0.8678, 0.8033], ["H", "2a", 0.001, 0.6064, 0.7416], ["H", "2a", 0.0263, 0.0475, 0.0011], ["H", "2a", 0.0256, 0.9822, 0.3713], ["H", "2a", 0.0668, 0.0817, 0.5443], ["H", "2a", 0.0725, 0.1034, 0.7689], ["H", "2a", 0.0799, 0.6934, 0.3472], ["H", "2a", 0.099, 0.577, 0.8751], ["H", "2a", 0.1488, 0.99, 0.8756], ["H", "2a", 0.3014, 0.5691, 0.6346], ["H", "2a", 0.3101, 0.4096, 0.6512], ["H", "2a", 0.3355, 0.5311, 0.7644], ["H", "2a", 0.3792, 0.7217, 0.1768], ["H", "2a", 0.462, 0.2767, 0.0687], ["H", "2a", 0.468, 0.2875, 0.3314], ["H", "2a", 0.4827, 0.197, 0.9458], ["O", "2a", 0.0554, 0.9049, 0.2369], ["O", "2a", 0.3743, 0.2725, 0.198], ["Br", "2a", 0.441, 0.8301, 0.5096]]}}, "values": {"formation_energy_eV_per_atom": -0.102, "energy_above_hull_meV_per_atom": 203, "cohesive_energy_eV_per_atom": 5.05, "band_gap_eV": 2.08, "gap_is_direct": true, "least_direct_gap_eV": 2.08, "density_g_per_cm3": 1.65, "volume_Å3_per_atom": 9.54, "magnetic_order": "none", "covalent_groups_of_non_metals_per_formula_unit": {"C17H15BrO2": 1}, "dimensions_of_bonding": 0, "is_polar": true, "nearest_neighbours_Å": {"C–H": 1.08, "C–O": 1.23, "C–C": 1.35, "C–Br": 1.9}, "neighbours": {"C1, C2, C3, C6, C7, C10, C11, C14, C15 and C16": "1 H at 1.08 to 1.09 Å and 2 C at 1.35 to 1.46 Å (C–C–C 118 to 130°)", "C4 and C17": "1 O at 1.23 to 1.34 Å and 2 C at 1.40 to 1.49 Å", "C5": "2 H at 1.09 Å (108° apart), 1 O at 1.44 Å and 1 C at 1.51 Å (O–C–C 106°)", "C8": "3 H at 1.09 Å and 1 C at 1.51 Å", "C9 and C13": "3 C at 1.40 to 1.49 Å", "C12": "2 C at 1.38 and 1.39 Å (122° apart) and 1 Br at 1.90 Å", "H1, H2, H3, H4, H5, H6, H7, H8, H9, H10, H11, H12, H13, H14 and H15": "1 C at 1.08 to 1.09 Å", "O1": "2 C at 1.34 and 1.44 Å (119° apart)", "O2": "1 C at 1.23 Å", "Br": "1 C at 1.90 Å"}, "lowest_mixture_of_other_formulas": [{"formula": "C", "share_of_atoms": 0.414}, {"formula": "CH4", "space_group": "I-43m", "share_of_atoms": 0.357, "formation_energy_eV_per_atom": -0.258, "structure_is_from": "the Materials Project"}, {"formula": "(H3O)Br·2H2O", "space_group": "Cc", "share_of_atoms": 0.157, "formation_energy_eV_per_atom": -0.978, "structure_is_from": "the Materials Project"}, {"formula": "(H3O)Br", "space_group": "R3m", "share_of_atoms": 0.071, "formation_energy_eV_per_atom": -0.827, "structure_is_from": "the Materials Project"}], "energy_above_that_mixture_meV_per_atom": 203}, "measured": ["Measured at 100 K: a = 4.052 Å, b = 9.650 Å, c = 17.912 Å and β = 92.40° (Fun et al., Acta Crystallographica E, 2008; COD 2218657). The relaxed volume is 4.6% smaller. In the measured cell, the relaxed fractional coordinates put every atom but H within 0.12 Å of its measured place, and every H within 0.27 Å. A measured place of H is often rough, above all where it was found with X-rays, which hardly see H and put it too near the atom that it is bonded to."], "notes_on_the_results": {"notes": ["DFT reaches this structure both by itself and after a learned potential has taken the relaxation's first steps. No distortion of lower symmetry was looked for, except any that an order of spins or orbitals brings, so the crystal may be unstable against one.", "The strongest bonds, judged by their lengths, form separate C₁₇H₁₅O₂Br groups, and the shortest contact between those is H–H at 2.18 Å. Between atoms other than H it is C–O at 3.21 Å.", "No moments survive from a start with parallel spins.", "The band gap is direct, at the zone-boundary point k = (0, 0, 0.5). The valence bands are as high at Γ, to within 0.01 eV. Here k is in the reciprocal axes of the conventional cell."]}, "run_times": {"relaxation_and_ground_state": ["The learned potential PET-MAD, first guess at the structure, which DFT may not use (70 atoms): 50 s on 4 vCPUs (AMD EPYC).", "r²SCAN+rVV10 single point, 2 runs (70 atoms, 16 k-points, spin-polarised): 40 to 44 s each on 16 vCPUs (Intel Xeon).", "r²SCAN+rVV10 relaxation, 4 runs (70 atoms): from 14 s (16 k-points, 2 steps) to 35 s (16 k-points, 14 steps) on 16 vCPUs, summing to 1.7 min.", "r²SCAN+rVV10 single point with band energies, 2 runs (70 atoms, 16 k-points): 18 s (bands at 22 k-points) and 61 s (bands at 55 k-points) on 16 vCPUs.", "Together these used 73 vCPU-minutes."]}}